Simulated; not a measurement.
{"step": "Ru(cymene)(chd)* → Ru(cymene)* + chd*", "covered_by": "cymene*, 1 in the cell, or 0.6 a nm²", "abbreviations": {"cymene": "p-cymene, C10H14", "chd": "1,3-cyclohexadiene, C6H8"}, "face": "Ru(0001)", "about": "Part of a network of reactions for the thermal atomic layer deposition of Ru on itself. The slab was cut from the crystal at rev-vdW-DF2's lattice (a = 2.711, c = 4.276 Å), and is 6.4 Å thick, with its lowest 50% of atoms held. In rev-vdW-DF2's tests of this slab with Cl, CO and an adatom, a finer k-mesh than the energies' moved an energy of adsorption by up to 0.01 eV (0.5%), a wider cell (where the site was the same) by 0.01 eV (0.6%), and more held layers by 0.07 eV (3.3%), where the percentages are of those energies' mean size.", "method": "Plane-wave PAW DFT in our DFT code. rev-vdW-DF2 made the structures and vibrations, from starts that learned potentials proposed, and r²SCAN+rVV10, optB88-vdW and RPBE are single points on those structures. optB88-vdW is close kin to rev-vdW-DF2, so their agreement shows little. RPBE has no dispersion, so it binds large fragments too weakly, to the slab and to each other. A star marks what is adsorbed. Energies are electronic, with no zero-point energy unless they say so. PET-MAD ran with D3 dispersion. The slab is Ru100, with its lowest 50 atoms held, in a cell of 1.59 nm² by 27.5 Å, with a dipole correction. Its k-mesh is 2×2 shifted for structures and 3×3 shifted for energies, which are extrapolated from a Gaussian smearing of 0.2 eV. Each energy had a search for lower electronic states. rev-vdW-DF2's also tested for a magnet, and the other methods have spin only where it found one. In a bond or a structure the slab's atoms are marked (s) and the layer's (l), and z is from the slab's highest atom under the layer alone. Atoms count as bonded within 1.22 times the sum of their covalent radii plus 0.1 Å, and hollows of different stacking aren't told apart. Wavenumbers are with the slab held still, so by the reduced mass the stretch of a bond to one of its atoms is too low, by up to about half where that atom is much the lighter. The layer is held still too, so the stretch of a heavy atom's bond to one of its light atoms can be several times too low. The layer's copies are spectators, and whatever the equation names is added to them. Every structure has that same count, which stay whole on the slab but are arranged anew, and its energy is taken against the layer alone, as its own search arranged it, which needn't be the lowest way. What is added can squeeze the spectators into the rest of a small cell, which can cost more than on a wide face at this coverage. Only a metal atom that is added, bare or in a complex, may bond to spectators, and not if one of its ligands is their like. Any other bond to one counts as another species, and so as another step. Whether such a layer would form, or last at a process's temperature, isn't tested here. Each reactant and product is at its lowest found, in a cell of its own with the whole layer. But Ru(cymene)(chd)* was sought by landing the free molecule, so a lower form may lie behind a barrier. A path may pass through such a form, and the values still count from the given one.", "the_layer_alone_in_rev-vdW-DF2": {"copies_by_their_bonds": {"C to 1 Ru (×5); H to 1 Ru": 1}}, "search": "The learned potential PET-MAD began 64 scans, tried tops in 144 further arrangements of the spectators, and refined the lowest. DFT tried 3 of its lowest paths, and a lower one may exist. Moves between sites, of the spectators too, are taken to be faster than the step.", "known_errors": ["Against 15 barriers of small molecules on Ru, Rh, Ir and NiAl, derived from measurements (three are those of functionals that match molecular beams, one of them RPBE), the mean absolute error was 0.41 eV (46% of the mean size) in rev-vdW-DF2, 0.50 (55%) in r²SCAN+rVV10, 0.35 (39%) in optB88-vdW and 0.16 (18%) in RPBE. On average rev-vdW-DF2 put the 7 from the gas 0.56 eV (77%) too low, the 5 splittings on the surface 0.29 eV (31%) too low and the 3 recombinations 0.28 eV (22%) too high. In rev-vdW-DF2, 29 differences between them of over 0.2 eV (0.87 on average) were 58% off, and 86% had the right sign. So rev-vdW-DF2 missed our pass mark (0.2 eV and 25%, with differences under 50% off and 85% right in sign). RPBE met it. Trends between faces are barely tested. No measured case had a halogen, a precursor or a large ligand, or was on Mo or a silicide.", "In all 26 whole reactions that were checked against tabulated enthalpies (of metal halides, carbonyls and RuO₄), all four methods put the way from the gaseous precursor to the film too far uphill, by a mean 1.6 to 1.9 eV a molecule (47% to 57% of the mean size). Their spread doesn't show this error, and how it's shared among the steps is unknown.", "That check is of clean faces. Among spectators only two values were checked, water's binding among O on Ru and CO's barrier to burning among O on Rh (with 0.44 of a layer, against the measured 0.5), and the mean absolute error was 0.18 eV (20% of the mean size) in rev-vdW-DF2, 0.33 (37%) in r²SCAN+rVV10, 0.18 (21%) in optB88-vdW and 0.27 (30%) in RPBE. These are too few for a pass.", "A lower arrangement may exist. A fragment that is no step's reactant has seldom had such a start.", "Of 161 random states and tops on covered faces, a search twice as long from another seed found one lower by over 0.1 eV for 29 (18%), by 1.12 eV at most, and only a higher one for 25. It found one for 1 of the 2 that had none.", "In 14 random cases with no spin in the narrower cells, VASP's r²SCAN+rVV10 gave the saddles' heights over their two ends within 0.008 eV of this program's on average (1.0% of their mean size), and 0.04 eV at worst."], "outcome": "The top is a saddle that was converged on DFT's forces, with a negative curvature along its mode. DFT relaxations from its two sides gave the structures before and after it. Those could stop at 0.05 eV/Å, so either may be a shelf and no true minimum. It's the highest point of a path of several stages, not all of which DFT followed. The saddle's mode hardly changes the reacting Ru–C distance, so it's mainly another motion, such as a turn, a slide or an approach to the slab.", "top_above_the_reactants_eV": {"covered": {"r²SCAN+rVV10": 3.98, "optB88-vdW": 3.45, "RPBE": 3.98}}, "top_above_the_free_molecule_eV": {"covered": {"r²SCAN+rVV10": 2.04, "optB88-vdW": 1.93, "RPBE": 5.57, "signs": "agree"}}, "rates": {"about": "By transition-state theory, at kT/h over the highest in free energy of the top and the two sides, with no tunnelling, diffusion or count of equivalent paths. Where two fragments meet, a constant is per site, and is to be multiplied by both coverages. The adsorbate's atoms vibrate harmonically on a rigid slab, with imaginary modes and those under 50 cm⁻¹ raised to that, which understates the entropy of what is loosely bound. They leave out the layer's own vibrations and the entropy of its arrangements. The products apart have no energy here, so no rise to them is counted.", "°C": [200, 300, 400], "forward": {"rev-vdW-DF2_zero_point_change_to_the_top_eV": -0.12, "rev-vdW-DF2_prefactor_over_the_top_at_300_°C_per_s": "5.4e+13", "log10_rate_constant_per_s": {"rev-vdW-DF2": [-25.1, -18.2, -13.4], "r²SCAN+rVV10": [-27.5, -20.3, -15.1], "optB88-vdW": [-21.8, -15.6, -11.1], "RPBE": [-27.5, -20.3, -15.1], "range": [5.7, 4.7, 4.0], "range_without_RPBE": [5.7, 4.7, 4.0]}}, "from_the_gas": {"about": "Of an ideal gas that is trapped at every collision, and then either leaves or takes this step, on 15 sites a nm². It assumes a free way to where the path begins, which may be a ready hole in the layer, so the real chance may be orders of magnitude lower.", "collisions_per_site_and_s_at_10_Pa": [4500.0, 4100.0, 3800.0], "log10_chance_per_collision_if_the_way_in_is_free": {"rev-vdW-DF2": [-27.2, -23.2, -20.3], "r²SCAN+rVV10": [-24.9, -21.3, -18.7], "optB88-vdW": [-23.7, -20.3, -17.9], "RPBE": [-62.4, -52.3, -45.1], "range": [38.7, 32.0, 27.2], "range_without_RPBE": [3.5, 2.9, 2.4]}}}, "in_rev-vdW-DF2": {"apart": {"Ru(cymene)(chd)*": "C to 1 Ru (×3); H to 1 Ru", "chd*": "C to 1 Ru (×3); C to 2 Ru; H to 1 Ru"}, "along_the_path": {"before": {"eV_against_the_top_on_the_structures_mesh": -2.38, "parting_Ru1–C26_Å": 2.16, "bonded": "C to 1 Ru (×3); H to 1 Ru"}, "top": {"eV_against_the_top_on_the_structures_mesh": 0.0, "parting_Ru1–C26_Å": 3.86, "bonded": "C to 1 Ru (×2)"}, "after": {"eV_against_the_top_on_the_structures_mesh": -0.35, "parting_Ru1–C26_Å": 4.0, "bonded": "C to 1 Ru (×4); H to 1 Ru (×3); C to 3 Ru"}}, "at_the_top": {"bonds_to_the_slab_Å": {"C7–Ru(s)": [2.21], "C22–Ru(s)": [2.21]}, "own_bonds_Å": {"Ru1–C6": 2.09, "C2–C6": 1.5, "C6–C7": 1.49, "Ru1–C9": 2.11, "C7–C9": 1.5, "Ru1–C11": 2.09, "C9–C11": 1.45, "C11–C12": 1.51, "C12–H13": 1.14, "C12–C14": 1.53, "C12–C18": 1.52, "C11–C22": 1.49, "Ru1–C24": 2.1, "C6–C24": 1.45, "C22–C24": 1.49, "C26–C28": 1.45, "C28–C30": 1.37, "C30–C32": 1.5, "C32–C35": 1.53, "C26–C38": 1.35, "C35–C38": 1.49}, "bader_charge_e": -0.35, "bader_charges_e": {"Ru1": 0.29, "C2": 0.01, "C6": -0.07, "C7": -0.12, "C9": -0.14, "C11": -0.09, "C12": 0.06, "C14": 0.02, "C18": 0.01, "C22": -0.12, "C24": -0.12, "C26": -0.03, "C28": -0.04, "C30": -0.1, "C32": 0.01, "C35": 0.03, "C38": -0.04}, "work_function_eV": {"the_layer_alone": 4.25, "with_it": 3.51}, "wavenumbers_cm-1": "96i 36 41 47 57 65 77 98 103 111 114 121 128 134 154 180 203 205 239 246 304 310 313 357 372 399 422 433 455 460 468 506 508 549 552 580 637 657 719 736 748 788 806 828 841 866 866 876 906 917 931 932 949 953 967 970 979 1001 1012 1013 1028 1045 1077 1082 1088 1115 1142 1146 1161 1189 1198 1199 1227 1252 1268 1274 1292 1300 1333 1333 1337 1355 1373 1375 1382 1393 1400 1409 1411 1414 1429 1430 1449 1487 1587 2453 2515 2688 2716 2730 2859 2899 2913 2937 2957 2964 2979 2988 2997 3001 3003 3011 3041 3045 3070 3075 3086", "to_the_nearest_spectators_Å": ["H29–H(l) 1.92"], "structure_Å": "Ru1 0.00 0.00 4.29; C2 2.84 -0.63 3.20; H3 3.45 -0.86 2.29; H4 3.33 0.20 3.72; H5 2.86 -1.53 3.84; C6 1.43 -0.29 2.80; C7 0.57 -1.32 2.16; H8 0.89 -2.33 2.46; C9 -0.81 -1.03 2.64; H10 -1.50 -1.87 2.81; C11 -1.31 0.33 2.69; C12 -2.76 0.68 2.95; H13 -3.24 0.96 1.96; C14 -2.94 1.93 3.82; H15 -4.01 2.14 3.94; H16 -2.48 2.82 3.36; H17 -2.49 1.78 4.82; C18 -3.60 -0.49 3.48; H19 -3.22 -0.85 4.45; H20 -3.59 -1.32 2.76; H21 -4.64 -0.17 3.61; C22 -0.38 1.36 2.14; H23 -0.72 2.38 2.38; C24 0.95 1.07 2.75; H25 1.63 1.90 2.99; C26 0.07 -3.86 4.17; H27 -0.31 -3.08 4.84; C28 -0.78 -4.33 3.10; H29 -1.76 -3.86 2.96; C30 -0.47 -5.46 2.40; H31 -1.30 -6.07 1.98; C32 0.78 -6.22 2.76; H33 0.49 -7.03 3.45; H34 1.23 -6.81 1.90; C35 1.87 -5.33 3.35; H36 2.34 -4.75 2.51; H37 2.68 -5.94 3.77; C38 1.32 -4.36 4.35; H39 1.95 -4.01 5.17; Ru(s) 0.93 -1.39 -0.02; Ru(s) -0.40 1.00 -0.04; H(l) -3.39 -4.71 2.43"}}, "notes": ["The clean face's top is no saddle.", "The two faces' tops are bound in unlike ways, so their difference includes a change of path.", "In RPBE the reactant lies above the free molecule at this structure, so barriers and rates from that state mean little there."], "run_times": ["a search for a fragment's layers with the learned potential PET-MAD (244 atoms): 3,726 s on 16 vCPUs (AMD EPYC).", "anneals by molecular dynamics, and relaxations with a learned potential, and not DFT (124 atoms): 136 s on one shared H100.", "relaxations with a learned potential, and not DFT (124 atoms): 2 s on one shared H100.", "rev-vdW-DF2 relaxation of a slab in our DFT code, 5 runs (124 atoms): 252 to 509 s each on 16 vCPUs (AMD EPYC).", "a run of our DFT code that needed more memory (124 atoms): 637 s on 16 vCPUs (AMD EPYC).", "rev-vdW-DF2 single point on a slab in our DFT code, with a search for lower electronic states (124 atoms): 344 s on 32 vCPUs (AMD EPYC).", "a search for a fragment's poses with the learned potential PET-MAD (139 atoms): 688 s on 16 vCPUs (AMD EPYC).", "a search for a step's saddles with the learned potential PET-MAD, 2 runs (139 to 163 atoms): 8,136 to 12,034 s each on 16 vCPUs (AMD EPYC).", "a search for a fragment's poses among spectators with the learned potential PET-MAD (163 atoms): 530 s on 16 vCPUs (AMD EPYC).", "rev-vdW-DF2 search for a saddle and its ends in our DFT code, with the learned potential PET-MAD choosing the steps, 2 runs (163 atoms): 3,619 to 20,848 s each on 16 vCPUs (AMD EPYC, Intel Xeon).", "rev-vdW-DF2 single point on a slab in our DFT code, with a search for lower electronic states, 3 runs (124 to 163 atoms): 166 to 3,795 s each on 16 vCPUs (AMD EPYC, Intel Xeon).", "r²SCAN+rVV10 single point on a slab in our DFT code, with a search for lower electronic states, 2 runs (124 to 163 atoms): 1,066 to 1,339 s each on 16 vCPUs (Intel Xeon).", "optB88-vdW single point on a slab in our DFT code, with a search for lower electronic states, 2 runs (124 to 163 atoms): 214 to 232 s each on 16 vCPUs (AMD EPYC, Intel Xeon).", "RPBE single point on a slab in our DFT code, with a search for lower electronic states, 2 runs (124 to 163 atoms): 121 to 173 s each on 16 vCPUs (AMD EPYC, Intel Xeon).", "rev-vdW-DF2 relaxation of a held top in our DFT code, with the learned potential PET-MAD choosing the steps (163 atoms): 448 s on 16 vCPUs (Intel Xeon).", "rev-vdW-DF2 force constants of an adsorbate by finite differences in our DFT code, 7 runs (163 atoms): 1,194 to 3,990 s each on 16 vCPUs (AMD EPYC, Intel Xeon)."]}